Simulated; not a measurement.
{"formula": "Cs2TlAsBr6", "space_group": "Fm-3m", "property": "electric field gradients and quadrupole couplings", "method": {"name": "r²SCAN+rVV10", "program": "dft", "known_error": "In our tests on 74 crystals, 83 quadrupole couplings of various elements lay typically 10% from the measured ones, and within 25% four times in five, though small ones can be far off."}, "notes": ["The gradients are for atoms at rest. Vzz is the tensor's principal value of largest size. A coupling is the size of eQVzz/h, for the isotope's tabulated quadrupole moment Q (Stone, IAEA, INDC(NDS)-0833, 2021).", "Spin–orbit coupling is left out, which can move the gradients at and beside Tl. In our tests it moved some heavy elements' by next to nothing, and Bi's in Bi₂Se₃ by over half.", "The remaining notes are on the crystal's structure and ground state.", "Without spin–orbit coupling, the gap in r²SCAN+rVV10 of a halide of Tl or Pb is typically about 10% too narrow.", "With spin–orbit coupling a gap in r²SCAN+rVV10 is usually too narrow, so it needn't be nearer the real one than the gap without."], "values": {"sites": {"Cs": {"Vzz_1e21_V_per_m2": 0.0}, "Tl": {"Vzz_1e21_V_per_m2": 0.0}, "As": {"Vzz_1e21_V_per_m2": 0.0}, "Br": {"Vzz_1e21_V_per_m2": 32.1, "asymmetry": 0.0, "Vzz_axis": "along ⟨100⟩ (towards a neighbouring As)", "isotope": "79Br", "quadrupole_coupling_size_MHz": 239, "highest_NQR_line_MHz": 120}}}, "structure": {"cell": {"a": 11.359}, "sites": [["Cs", "8c", 0.25, 0.25, 0.25], ["Tl", "4a", 0, 0, 0], ["As", "4b", 0.5, 0.5, 0.5], ["Br", "24e", 0.2676, 0, 0]], "relaxed_in": "r²SCAN+rVV10", "starting_structure": "a calculated one from the Materials Project"}, "ground_state": {"method": "r²SCAN+rVV10", "program": "dft", "energy_above_hull_meV_per_atom": 34, "magnetic_order": "none"}, "notes_on_the_results": {"notes": ["Among the atoms of Br, Vzz lies along 3 different directions.", "By Löwdin's projections, Br's p orbital along the axis of Vzz holds 1.56 electrons, and the two across it 1.89 each on average. These counts move charge from anions to cations, so they compare only between sites with like neighbours, and to about 0.03 electron. In our tests such counts followed large changes of a gradient, but not always those of about 10%."]}, "run_times": {"this_property": ["r²SCAN+rVV10 single point with electric field gradients (10 atoms, 5×5×5 k-mesh): 13 s on 4 vCPUs (Intel Xeon).", "r²SCAN+rVV10 single point (10 atoms, 5×5×5 k-mesh): 29 s on 4 vCPUs (Intel Xeon).", "Together these used 2.8 vCPU-minutes."]}}